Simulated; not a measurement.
{"formula": "Tm2Te4O11", "space_group": "C2/c", "property": "Bader charges", "method": {"name": "r²SCAN, with Bader's analysis of the density", "program": "our DFT code", "known_error": "In our tests on ten compounds of lanthanides with 4f in the core, our DFT code's charge on the lanthanide was 0.03 to 0.08 e higher than VASP's, and no other element's differed by more."}, "notes": ["A Bader charge is not an oxidation state: in a salt it's usually smaller, and in an alloy it also counts how the atoms share the space.", "Our own script averages the atoms' charges, and gives any maximum of the density on a bond between two like atoms of a non-metal or metalloid to those atoms.", "The values leave out spin–orbit coupling.", "The remaining notes are on the crystal's structure and ground state.", "Tm is calculated as trivalent, with its 4f electrons held in the core, so their moment and levels are left out. Its PAW file is pslibrary's, regenerated with an added f projector that was set by agreement with VASP.", "Tm's empty 4f level may really lie below the conduction band, and narrow the gap.", "The gap in r²SCAN is usually too narrow, unless a real 4f level lies inside it.", "The ground state's values with spin–orbit coupling are our DFT code's without it, plus the changes that VASP finds in r²SCAN, since our DFT code can't add it with our PAW files that hold 4f electrons in the core."], "structure": {"cell": {"a": 12.281, "b": 5.074, "c": 16.025, "beta": 105.75}, "sites": [["Tm", "8f", 0.1188, 0.2491, 0.0361], ["Te", "8f", 0.1217, 0.2193, 0.6974], ["Te", "8f", 0.1278, 0.2187, 0.3751], ["O", "4e", 0, 0.6511, 0.25], ["O", "8f", 0.0234, 0.0777, 0.5937], ["O", "8f", 0.0698, 0.3944, 0.4563], ["O", "8f", 0.1467, 0.4419, 0.1653], ["O", "8f", 0.208, 0.0479, 0.9477], ["O", "8f", 0.246, 0.0618, 0.6254]], "relaxed_in": "r²SCAN", "starting_structure": "a measured one from the Crystallography Open Database"}, "values": {"mean_charges_e": {"Tm": 2.3, "Te": 2.36, "O": -1.28}, "mean_basin_volumes_Å3": {"Tm": 11.8, "Te": 17.2, "O": 13.4}}, "ground_state": {"method": "r²SCAN", "program": "our DFT code", "energy_above_hull_meV_per_atom": 0, "magnetic_order_without_4f_moments": "none"}, "run_times": {"this_property": ["Our DFT code, r²SCAN single point with Bader charges (34 atoms, 108 k-points): 31 s on 16 vCPUs (AMD EPYC)."]}}